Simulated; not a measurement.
{"material": "amorphous SiO₂/largely crystalline HfO₂ with an oxide layer of 75% Eu and 25% U", "family": "dipole layers between amorphous silica and largely crystalline hafnia", "design": {"dopant": "Eu", "codopant": "U", "share": 25}, "added_cations_1e14_per_cm2": {"Eu": 5.44, "U": 1.81}, "method": "Learned potentials made this structure. NEP89 quenched the two films, and PET-MAD relaxed them, and then, with every mass set to 25 u, melted the middle of the stack at 5000 K, held it at 3200 K for 4.5 ps, cooled it to 1400 K in 9 ps and then to 100 K, and relaxed it. r²SCAN in VASP at 420 eV (PAW, Γ point, dipole correction) then relaxed it for up to 12 steps, towards 0.12 eV/Å. Atoms tagged 0 stayed where the potentials put them, and those tagged 2 moved as one body. A threshold shift is the vacuum step of a blank, which is the same stack with a layer of HfO₂, less this stack's. The learned potential is poor for open 4f shells, so it melted Y in place of Eu, and only the DFT relaxation tells the two apart. There Eu is trivalent, with its 4f electrons held in the core, so their levels are left out of the gap. Our DFT code has no PAW file of Eu, Gd or Yb with 4f in the core, so VASP calculated these cells. The undoped ones are our DFT code's.", "check_against_measurements": "This method missed its check: for six elements, differences between mean shifts were 0.32 V off, where 0.25 was allowed and predicting no change gives 0.44. That supports a large change's direction, and not its size. The other quantities are unchecked. No measured shift was compared for Eu. No measured shift was compared for U.", "limits": "There is no silicon channel, gate metal or fixed charge, and the layer was put at the interface by hand. The potentials have no explicit long-range electrostatics. PET-MAD's energies favour large dipoles more than r²SCAN's do, so it probably exaggerates differences between layers. The slab's free faces can set its gap. The melt's height is fixed by an assumed volume for each oxide, which the added thickness mostly repeats.", "note": "This is one small glass. Its step scatters from glass to glass by 0.6 to 1.2 V, depending on the layer, so only the mean of many is a prediction. A state's shares are of its weight inside VASP's PAW spheres, and another division would give other shares.", "zero_of_the_shifts": "The blank only adds HfO₂ to HfO₂, which should shift nothing, yet its vacuum step lies 0.26 ± 0.05 V from that of the stack with no layer, for an unknown cause. So the zero of these shifts is unsure by about that much, and those from the blank were mostly more negative than the measured ones.", "threshold_shift_of_all_cells_V": {"mean": -0.337, "standard_error": 0.071, "cells": 123, "mean_from_the_stack_with_no_layer": -0.099}, "r2SCAN": {"vacuum_step_hafnia_less_silica_eV": -1.864, "slab_gap_eV": 1.916, "highest_filled_state_shares": {"O": 0.96, "Si": 0.01, "Hf": 0.0, "Eu": 0.03, "U": 0.0}, "lowest_empty_state_shares": {"O": 0.01, "Si": 0.0, "Hf": 0.0, "Eu": 0.0, "U": 0.98}, "threshold_shift_V": 0.634, "largest_force_left_eV_per_angstrom": 0.186, "dopants": {"Eu": {"effective_coordination_number": 5.16, "oxygen_bond_angstrom": 2.304, "share_of_its_oxygens_on_Si": 0.35, "share_of_its_oxygens_on_Hf": 0.46}, "U": {"effective_coordination_number": 4.67, "oxygen_bond_angstrom": 2.025, "share_of_its_oxygens_on_Si": 0.2, "share_of_its_oxygens_on_Hf": 0.1}}, "Si_O_Si_bridges": 43, "oxygens_on_one_Si": 10, "O_O_bonds": 0}, "structure_from_the_learned_potentials": {"cell_angstrom": [10.5, 10.5, 30.0], "elements": "O Si O O Si Si O O O O O Si O Si O Si O O Si O O O O Si Si O Si O Si O Si O O O Si Si O O Si O O O Si O Si O Si Si Si O O O Si Si O O O Si O O O O O O O Si O O O O O O O O O Hf Hf O O O O O O O O Hf O O O O O O O Hf O O O O O O Hf Hf O O O O Hf O Hf Hf O O O Hf Hf O O O O Hf O O O Hf O Hf O O O Hf Hf Hf O Hf O Hf O Hf Hf Hf Hf O O Hf O O O O O O Eu U O Eu O O O O Eu Eu O O O Eu Eu O U", "tags": "10000011001001100010110110111100101010111001000100110000111000100000101021221112222212211222121221111221111112211112122111212222222222111122111111111111111111111111111", "positions_angstrom": [[8.367, 9.402, 9.846], [5.124, 1.172, 6.424], [5.323, 3.706, 8.762], [8.865, 1.651, 6.127], [7.66, 2.62, 6.646], [10.136, 1.412, 7.097], [9.855, 3.368, 13.134], [3.84, 0.468, 10.452], [8.237, 4.099, 6.394], [4.528, 6.225, 8.768], [0.648, 8.186, 12.516], [8.641, 9.618, 8.254], [7.549, 8.554, 5.403], [3.667, 0.761, 12.039], [2.963, 2.236, 12.09], [0.167, 6.698, 8.788], [8.772, 8.165, 7.552], [3.753, 8.69, 9.229], [2.885, 9.995, 9.595], [9.89, 0.076, 7.976], [9.87, 4.107, 10.496], [5.059, 1.033, 12.75], [0.75, 8.021, 7.992], [10.053, 7.232, 11.818], [2.557, 9.811, 16.936], [2.434, 0.303, 8.288], [7.366, 8.536, 10.786], [8.431, 7.567, 11.698], [2.376, 3.334, 11.057], [3.347, 4.242, 10.152], [5.025, 7.752, 8.813], [9.002, 6.321, 5.584], [6.226, 2.019, 10.579], [10.246, 2.674, 8.126], [1.464, 9.581, 12.14], [6.013, 2.256, 8.959], [0.679, 0.269, 12.788], [3.163, 4.462, 7.365], [10.284, 2.663, 9.765], [1.538, 4.379, 11.977], [6.616, 9.175, 12.043], [3.552, 1.296, 6.044], [1.809, 5.321, 7.063], [2.995, 9.902, 12.667], [9.44, 5.14, 6.612], [1.423, 5.681, 8.616], [2.34, 0.419, 6.678], [10.425, 4.363, 12.006], [8.935, 7.883, 5.944], [7.305, 10.165, 7.53], [1.608, 9.56, 10.503], [5.836, 3.657, 12.801], [4.047, 4.688, 8.757], [1.264, 8.144, 6.443], [5.156, 1.198, 8.062], [0.493, 4.634, 6.342], [6.283, 7.798, 9.851], [6.104, 2.19, 12.239], [9.433, 1.549, 10.5], [9.471, 5.82, 8.09], [0.996, 1.225, 6.273], [10.416, 8.448, 5.539], [6.04, 6.95, 14.374], [2.024, 6.709, 6.196], [6.22, 2.295, 5.934], [6.49, 9.203, 6.482], [7.465, 2.416, 8.25], [5.609, 8.139, 7.337], [10.446, 7.054, 10.296], [2.268, 9.375, 6.156], [1.379, 2.516, 10.083], [5.518, 10.246, 5.747], [4.209, 5.106, 24.547], [10.328, 3.25, 18.721], [6.693, 10.355, 22.78], [8.168, 3.356, 24.167], [9.176, 7.021, 20.522], [2.787, 8.625, 20.699], [7.788, 1.418, 17.571], [1.443, 3.352, 22.781], [4.211, 8.604, 24.544], [6.69, 3.356, 22.784], [9.416, 3.364, 22.579], [4.211, 1.605, 24.544], [2.217, 6.819, 18.925], [5.578, 5.106, 23.074], [4.169, 10.357, 22.587], [7.471, 6.467, 19.719], [10.193, 5.141, 20.646], [1.444, 6.852, 22.783], [1.769, 1.6, 24.594], [9.463, 1.608, 24.533], [8.143, 8.878, 20.446], [0.33, 5.103, 23.066], [7.749, 3.489, 15.374], [7.023, 8.607, 24.595], [1.768, 5.1, 24.596], [0.042, 1.65, 21.005], [8.826, 9.47, 13.622], [8.108, 1.414, 20.343], [2.456, 2.919, 16.273], [0.333, 8.601, 23.064], [4.165, 6.858, 22.589], [5.17, 5.143, 20.793], [1.182, 8.856, 17.005], [5.923, 5.47, 16.911], [6.52, 1.8, 19.171], [7.559, 3.715, 19.421], [6.545, 8.465, 19.348], [0.334, 1.602, 23.063], [7.024, 1.604, 24.594], [2.591, 4.918, 20.488], [2.883, 9.895, 18.578], [9.476, 10.46, 20.521], [3.778, 3.282, 20.469], [1.769, 8.604, 24.595], [10.4, 10.288, 18.779], [6.692, 6.855, 22.785], [1.446, 10.353, 22.778], [0.986, 5.117, 18.654], [2.398, 3.912, 17.963], [5.017, 7.058, 18.845], [9.462, 5.108, 24.54], [9.3, 3.213, 20.402], [9.464, 8.604, 24.535], [8.169, 6.854, 24.168], [4.164, 3.361, 22.589], [9.416, 6.856, 22.579], [7.022, 5.105, 24.597], [2.914, 3.351, 24.173], [8.17, 10.354, 24.165], [5.581, 1.605, 23.073], [9.419, 10.356, 22.579], [2.916, 10.352, 24.17], [10.21, 7.251, 18.871], [6.137, 5.117, 18.863], [5.387, 1.642, 20.948], [3.692, 6.742, 20.439], [2.915, 6.851, 24.173], [5.582, 8.606, 23.072], [3.994, 10.356, 20.393], [5.514, 2.031, 15.688], [0.126, 8.644, 20.961], [1.343, 8.636, 19.206], [3.56, 3.969, 15.147], [5.658, 10.359, 19.037], [6.646, 9.56, 15.28], [2.131, 0.864, 16.557], [5.068, 3.26, 18.843], [10.01, 5.824, 12.638], [9.644, 7.683, 16.802], [7.23, 1.346, 15.435], [8.773, 6.879, 14.998], [10.172, 1.498, 17.285], [0.026, 5.625, 16.916], [7.351, 1.597, 13.157], [2.898, 1.534, 20.37], [5.308, 8.576, 20.99], [9.594, 4.595, 15.079], [5.634, 4.367, 14.874], [0.54, 3.058, 15.886], [9.106, 0.96, 15.335], [7.383, 8.195, 17.53], [5.456, 7.727, 16.456], [9.393, 1.222, 12.589], [3.775, 9.054, 16.249], [7.456, 8.254, 13.859]]}, "structure_after_r2SCAN": {"cell_angstrom": [10.5, 10.5, 30.0], "elements": "O Si O O Si Si O O O O O Si O Si O Si O O Si O O O O Si Si O Si O Si O Si O O O Si Si O O Si O O O Si O Si O Si Si Si O O O Si Si O O O Si O O O O O O O Si O O O O O O O O O Hf Hf O O O O O O O O Hf O O O O O O O Hf O O O O O O Hf Hf O O O O Hf O Hf Hf O O O Hf Hf O O O O Hf O O O Hf O Hf O O O Hf Hf Hf O Hf O Hf O Hf Hf Hf Hf O O Hf O O O O O O Eu U O Eu O O O O Eu Eu O O O Eu Eu O U", "tags": "10000011001001100010110110111100101010111001000100110000111000100000101021221112222212211222121221111221111112211112122111212222222222111122111111111111111111111111111", "positions_angstrom": [[8.405, 9.432, 9.834], [5.124, 1.172, 6.424], [5.323, 3.706, 8.762], [8.865, 1.651, 6.127], [7.66, 2.62, 6.646], [10.136, 1.412, 7.097], [9.748, 3.503, 13.12], [3.796, 0.484, 10.485], [8.237, 4.099, 6.394], [4.528, 6.225, 8.768], [0.533, 8.282, 12.496], [8.641, 9.618, 8.254], [7.549, 8.554, 5.403], [3.577, 0.818, 12.06], [2.844, 2.277, 12.096], [0.167, 6.698, 8.788], [8.772, 8.165, 7.552], [3.753, 8.69, 9.229], [2.876, 9.998, 9.598], [9.89, 0.076, 7.976], [9.811, 4.172, 10.471], [4.962, 1.164, 12.766], [0.75, 8.021, 7.992], [9.943, 7.335, 11.794], [2.088, 10.388, 16.795], [2.434, 0.303, 8.288], [7.334, 8.643, 10.727], [8.33, 7.731, 11.747], [2.31, 3.392, 11.05], [3.326, 4.25, 10.147], [5.025, 7.752, 8.813], [9.002, 6.321, 5.584], [6.168, 2.062, 10.58], [10.246, 2.674, 8.126], [1.375, 9.663, 12.122], [6.013, 2.256, 8.959], [0.576, 0.358, 12.737], [3.163, 4.462, 7.365], [10.222, 2.71, 9.76], [1.47, 4.471, 11.939], [6.566, 9.479, 11.849], [3.552, 1.296, 6.044], [1.809, 5.321, 7.063], [2.901, 9.964, 12.692], [9.44, 5.14, 6.612], [1.423, 5.681, 8.616], [2.34, 0.419, 6.678], [10.355, 4.45, 11.98], [8.935, 7.883, 5.944], [7.305, 10.165, 7.53], [1.584, 9.576, 10.497], [5.475, 3.855, 12.637], [4.047, 4.688, 8.757], [1.264, 8.144, 6.443], [5.156, 1.198, 8.062], [0.493, 4.634, 6.342], [6.278, 7.812, 9.856], [5.902, 2.388, 12.184], [9.343, 1.616, 10.489], [9.471, 5.82, 8.09], [0.996, 1.225, 6.273], [10.416, 8.448, 5.539], [5.594, 7.354, 14.154], [2.024, 6.709, 6.196], [6.22, 2.295, 5.934], [6.49, 9.203, 6.482], [7.465, 2.416, 8.25], [5.609, 8.139, 7.337], [10.325, 7.095, 10.273], [2.268, 9.375, 6.156], [1.311, 2.569, 10.091], [5.518, 10.246, 5.747], [3.567, 5.721, 24.336], [9.776, 3.902, 18.564], [6.052, 10.97, 22.568], [7.527, 3.97, 23.955], [8.591, 7.631, 20.32], [2.189, 9.239, 20.557], [7.244, 1.927, 17.432], [0.802, 3.967, 22.57], [3.57, 9.219, 24.333], [6.049, 3.971, 22.573], [8.774, 3.979, 22.368], [3.57, 2.22, 24.333], [1.686, 7.435, 18.748], [4.937, 5.721, 22.863], [3.527, 10.972, 22.376], [6.892, 7.057, 19.551], [9.605, 5.751, 20.482], [0.802, 7.467, 22.572], [1.127, 2.215, 24.383], [8.822, 2.222, 24.322], [7.554, 9.475, 20.22], [-0.312, 5.717, 22.855], [7.402, 3.898, 15.244], [6.381, 9.221, 24.384], [1.126, 5.715, 24.385], [-0.57, 2.249, 20.8], [8.612, 9.708, 13.782], [7.523, 2.013, 20.148], [2.194, 3.499, 16.322], [-0.308, 9.216, 22.852], [3.523, 7.472, 22.377], [4.558, 5.731, 20.583], [0.678, 9.497, 16.841], [5.507, 5.977, 16.748], [5.933, 2.393, 18.996], [6.982, 4.295, 19.243], [5.959, 9.05, 19.14], [-0.308, 2.216, 22.852], [6.382, 2.219, 24.383], [1.98, 5.576, 20.373], [2.39, 10.421, 18.432], [8.865, 11.05, 20.34], [3.15, 3.919, 20.2], [1.127, 9.218, 24.383], [9.899, 10.841, 18.669], [6.051, 7.47, 22.573], [0.804, 10.968, 22.566], [0.478, 5.714, 18.586], [1.943, 4.442, 18.045], [4.461, 7.626, 18.635], [8.82, 5.722, 24.329], [8.712, 3.814, 20.215], [8.822, 9.218, 24.324], [7.528, 7.468, 23.956], [3.522, 3.975, 22.378], [8.775, 7.471, 22.367], [6.38, 5.72, 24.386], [2.272, 3.966, 23.962], [7.528, 10.968, 23.953], [4.939, 2.219, 22.861], [8.778, 10.971, 22.367], [2.274, 10.966, 23.959], [9.68, 7.829, 18.702], [5.594, 5.699, 18.696], [4.782, 2.26, 20.738], [3.133, 7.374, 20.253], [2.274, 7.466, 23.962], [4.94, 9.22, 22.861], [3.423, 10.972, 20.205], [5.11, 2.518, 15.592], [-0.482, 9.239, 20.779], [0.789, 9.229, 19.073], [3.207, 4.585, 15.162], [5.105, 10.956, 18.873], [6.244, 9.943, 15.052], [1.739, 1.467, 16.483], [4.509, 3.845, 18.615], [9.915, 5.924, 12.606], [9.208, 8.263, 16.586], [6.848, 1.806, 15.352], [8.302, 7.181, 14.831], [9.857, 2.048, 17.185], [-0.328, 6.214, 16.77], [7.165, 1.98, 13.166], [2.324, 2.139, 20.117], [4.701, 9.152, 20.777], [9.309, 5.023, 14.934], [5.29, 4.868, 14.653], [0.323, 3.645, 15.858], [8.753, 1.397, 15.305], [6.828, 8.768, 17.359], [4.909, 8.21, 16.236], [9.235, 1.344, 12.628], [3.277, 9.652, 16.057], [7.101, 8.598, 13.758]]}, "run_times": ["melt and quench of 2 cells with the learned potential PET-MAD, 64 runs (167 atoms): 3,577 to 6,317 s each on 4 vCPUs (AMD EPYC, Intel Xeon).", "r²SCAN relaxation in VASP, 128 runs (167 atoms): 1,064 to 16,756 s each on 16 vCPUs (AMD EPYC, Intel Xeon).", "HSE06 single point in VASP, 4 runs (167 atoms): 1,799 to 2,546 s each on 16 vCPUs (AMD EPYC)."]}